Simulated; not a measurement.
{"formula": "Ca3Sc2Si3O12", "space_group": "Ia-3d", "property": "infrared spectrum", "method": {"name": "r²SCAN, from the harmonic vibrations at Γ and the Born charges", "program": "dft", "known_error": "In our tests of r²SCAN on 200 measured infrared and Raman lines of 41 crystals, half of the frequencies were within 1.6% and nine in ten within 7%, soft ones worst, but no intensity was compared with a measurement."}, "notes": ["By symmetry, the optical modes are 3A1g + 8Eg + 14T2g, seen in Raman spectra alone; 17T1u, seen in infrared spectra alone; and 5A1u + 5A2g + 5A2u + 10Eu + 14T1g + 16T2u, seen in neither.", "Only a few kinds of bond are examined in naming a mode's motion, so it may also stretch others.", "The lines are at their harmonic, transverse frequencies. Stability away from Γ wasn't calculated. Intensities are areas, averaged over directions and for a mole of the formula as it's written. A relative one has the largest as 100, and is null where symmetry forbids the line. Only the main shares of the kinetic energy are given.", "The remaining notes are on the crystal's structure and ground state.", "The gap in r²SCAN is typically 20 to 30% too narrow, by our tests."], "values": {"infrared_active_lines": 17, "strongest_line_cm-1": 814, "its_intensity_km_per_mol": 4863, "total_intensity_km_per_mol": 17206, "highest_polar_longitudinal_frequency_cm-1": 982, "lines": [{"frequency_cm-1": 118, "symmetry": "T1u", "relative_intensity": 3, "raman_active": false, "kinetic_energy": "Ca 51%, Sc 25%, O 17%"}, {"frequency_cm-1": 131, "symmetry": "T2u", "relative_intensity": null, "raman_active": false, "kinetic_energy": "Ca 63%, Sc 23%"}, {"frequency_cm-1": 149, "symmetry": "T1u", "relative_intensity": 0, "raman_active": false, "kinetic_energy": "O 44%, Ca 21%, Sc 20%"}, {"frequency_cm-1": 155, "symmetry": "A2u", "relative_intensity": null, "raman_active": false, "kinetic_energy": "O 57%, Sc 28%"}, {"frequency_cm-1": 161, "symmetry": "T2u", "relative_intensity": null, "raman_active": false, "kinetic_energy": "Sc 39%, Ca 35%, O 18%"}, {"frequency_cm-1": 165, "symmetry": "T2g", "relative_intensity": null, "raman_active": true, "kinetic_energy": "Ca 92%"}, {"frequency_cm-1": 171, "symmetry": "T1g", "relative_intensity": null, "raman_active": false, "kinetic_energy": "Ca 94%"}, {"frequency_cm-1": 172, "symmetry": "Eg", "relative_intensity": null, "raman_active": true, "kinetic_energy": "Ca 43%, O 36%, Si 21%", "motion": "shifts SiO₄ groups"}, {"frequency_cm-1": 172, "symmetry": "A2g", "relative_intensity": null, "raman_active": false, "kinetic_energy": "Ca 44%, O 38%, Si 18%", "motion": "shifts SiO₄ groups"}, {"frequency_cm-1": 180, "symmetry": "T1g", "relative_intensity": null, "raman_active": false, "kinetic_energy": "Ca 81%, O 17%"}, {"frequency_cm-1": 183, "symmetry": "T1u", "relative_intensity": 2, "raman_active": false, "kinetic_energy": "Ca 49%, O 29%"}, {"frequency_cm-1": 186, "symmetry": "Eu", "relative_intensity": null, "raman_active": false, "kinetic_energy": "Sc 38%, O 38%, Si 20%"}, {"frequency_cm-1": 198, "symmetry": "T2u", "relative_intensity": null, "raman_active": false, "kinetic_energy": "O 28%, Sc 27%, Ca 24%"}, {"frequency_cm-1": 205, "symmetry": "T1u", "relative_intensity": 12, "raman_active": false, "kinetic_energy": "Ca 54%, O 25%, Si 16%"}, {"frequency_cm-1": 217, "symmetry": "T2g", "relative_intensity": null, "raman_active": true, "kinetic_energy": "O 67%, Si 21%", "motion": "shifts SiO₄ groups"}, {"frequency_cm-1": 222, "symmetry": "T1g", "relative_intensity": null, "raman_active": false, "kinetic_energy": "O 64%, Si 25%", "motion": "shifts SiO₄ groups"}, {"frequency_cm-1": 225, "symmetry": "T2g", "relative_intensity": null, "raman_active": true, "kinetic_energy": "O 58%, Ca 27%"}, {"frequency_cm-1": 232, "symmetry": "Eu", "relative_intensity": null, "raman_active": false, "kinetic_energy": "Sc 45%, Ca 38%, O 16%"}, {"frequency_cm-1": 244, "symmetry": "T2u", "relative_intensity": null, "raman_active": false, "kinetic_energy": "O 43%, Sc 26%, Ca 21%"}, {"frequency_cm-1": 248, "symmetry": "T1u", "relative_intensity": 0, "raman_active": false, "kinetic_energy": "Sc 35%, O 30%, Ca 26%"}, {"frequency_cm-1": 253, "symmetry": "T2g", "relative_intensity": null, "raman_active": true, "kinetic_energy": "Ca 56%, O 31%"}, {"frequency_cm-1": 254, "symmetry": "T2u", "relative_intensity": null, "raman_active": false, "kinetic_energy": "O 59%, Si 23%, Ca 16%"}, {"frequency_cm-1": 257, "symmetry": "A2u", "relative_intensity": null, "raman_active": false, "kinetic_energy": "Ca 68%, O 31%"}, {"frequency_cm-1": 258, "symmetry": "T1g", "relative_intensity": null, "raman_active": false, "kinetic_energy": "O 67%, Si 28%", "motion": "shifts SiO₄ groups"}, {"frequency_cm-1": 259, "symmetry": "A1u", "relative_intensity": null, "raman_active": false, "kinetic_energy": "Sc 72%, O 28%"}, {"frequency_cm-1": 267, "symmetry": "T2u", "relative_intensity": null, "raman_active": false, "kinetic_energy": "O 54%, Sc 39%"}, {"frequency_cm-1": 274, "symmetry": "Eu", "relative_intensity": null, "raman_active": false, "kinetic_energy": "O 46%, Ca 27%, Sc 23%"}, {"frequency_cm-1": 278, "symmetry": "T1u", "relative_intensity": 0, "raman_active": false, "kinetic_energy": "O 49%, Sc 25%, Ca 23%"}, {"frequency_cm-1": 278, "symmetry": "T1g", "relative_intensity": null, "raman_active": false, "kinetic_energy": "Ca 83%, O 15%"}, {"frequency_cm-1": 301, "symmetry": "T1g", "relative_intensity": null, "raman_active": false, "kinetic_energy": "O 85%", "motion": "turns SiO₄ groups"}, {"frequency_cm-1": 304, "symmetry": "T1u", "relative_intensity": 12, "raman_active": false, "kinetic_energy": "O 66%, Sc 29%", "motion": "turns SiO₄ groups"}, {"frequency_cm-1": 305, "symmetry": "Eg", "relative_intensity": null, "raman_active": true, "kinetic_energy": "O 99%", "motion": "turns SiO₄ groups"}, {"frequency_cm-1": 305, "symmetry": "T2u", "relative_intensity": null, "raman_active": false, "kinetic_energy": "O 59%, Ca 21%"}, {"frequency_cm-1": 307, "symmetry": "A1u", "relative_intensity": null, "raman_active": false, "kinetic_energy": "O 55%, Si 40%", "motion": "shifts SiO₄ groups"}, {"frequency_cm-1": 308, "symmetry": "T2g", "relative_intensity": null, "raman_active": true, "kinetic_energy": "O 57%, Si 38%", "motion": "shifts SiO₄ groups"}, {"frequency_cm-1": 315, "symmetry": "A2g", "relative_intensity": null, "raman_active": false, "kinetic_energy": "Ca 52%, O 42%"}, {"frequency_cm-1": 318, "symmetry": "Eu", "relative_intensity": null, "raman_active": false, "kinetic_energy": "O 44%, Sc 38%, Ca 17%"}, {"frequency_cm-1": 319, "symmetry": "T2g", "relative_intensity": null, "raman_active": true, "kinetic_energy": "O 79%, Si 19%"}, {"frequency_cm-1": 322, "symmetry": "T1u", "relative_intensity": 59, "raman_active": false, "kinetic_energy": "O 64%, Sc 18%"}, {"frequency_cm-1": 325, "symmetry": "Eg", "relative_intensity": null, "raman_active": true, "kinetic_energy": "Ca 51%, O 42%"}, {"frequency_cm-1": 337, "symmetry": "T1u", "relative_intensity": 21, "raman_active": false, "kinetic_energy": "Sc 57%, O 35%", "motion": "stretches Sc–O"}, {"frequency_cm-1": 338, "symmetry": "T1g", "relative_intensity": null, "raman_active": false, "kinetic_energy": "O 84%", "motion": "turns SiO₄ groups"}, {"frequency_cm-1": 347, "symmetry": "T2u", "relative_intensity": null, "raman_active": false, "kinetic_energy": "O 65%, Sc 32%"}, {"frequency_cm-1": 347, "symmetry": "T1g", "relative_intensity": null, "raman_active": false, "kinetic_energy": "O 93%", "motion": "turns SiO₄ groups"}, {"frequency_cm-1": 352, "symmetry": "T1u", "relative_intensity": 22, "raman_active": false, "kinetic_energy": "O 40%, Sc 27%, Ca 27%"}, {"frequency_cm-1": 356, "symmetry": "T2g", "relative_intensity": null, "raman_active": true, "kinetic_energy": "O 94%", "motion": "turns SiO₄ groups"}, {"frequency_cm-1": 363, "symmetry": "Eu", "relative_intensity": null, "raman_active": false, "kinetic_energy": "O 87%", "motion": "bends SiO₄ groups"}, {"frequency_cm-1": 368, "symmetry": "T2u", "relative_intensity": null, "raman_active": false, "kinetic_energy": "O 71%, Sc 20%"}, {"frequency_cm-1": 370, "symmetry": "A2u", "relative_intensity": null, "raman_active": false, "kinetic_energy": "Sc 61%, O 23%, Ca 17%"}, {"frequency_cm-1": 373, "symmetry": "A1g", "relative_intensity": null, "raman_active": true, "kinetic_energy": "O 100%", "motion": "turns SiO₄ groups"}, {"frequency_cm-1": 375, "symmetry": "Eg", "relative_intensity": null, "raman_active": true, "kinetic_energy": "O 98%", "motion": "bends SiO₄ groups"}, {"frequency_cm-1": 398, "symmetry": "T2u", "relative_intensity": null, "raman_active": false, "kinetic_energy": "Sc 50%, O 40%", "motion": "stretches Sc–O"}, {"frequency_cm-1": 416, "symmetry": "Eu", "relative_intensity": null, "raman_active": false, "kinetic_energy": "O 58%, Sc 35%", "motion": "stretches Sc–O"}, {"frequency_cm-1": 416, "symmetry": "A2u", "relative_intensity": null, "raman_active": false, "kinetic_energy": "O 90%", "motion": "bends SiO₄ groups"}, {"frequency_cm-1": 416, "symmetry": "T1u", "relative_intensity": 24, "raman_active": false, "kinetic_energy": "O 94%", "motion": "bends SiO₄ groups"}, {"frequency_cm-1": 421, "symmetry": "A2g", "relative_intensity": null, "raman_active": false, "kinetic_energy": "O 95%", "motion": "bends SiO₄ groups"}, {"frequency_cm-1": 421, "symmetry": "A1u", "relative_intensity": null, "raman_active": false, "kinetic_energy": "O 85%", "motion": "bends SiO₄ groups"}, {"frequency_cm-1": 442, "symmetry": "T1g", "relative_intensity": null, "raman_active": false, "kinetic_energy": "O 93%", "motion": "bends SiO₄ groups"}, {"frequency_cm-1": 443, "symmetry": "T2g", "relative_intensity": null, "raman_active": true, "kinetic_energy": "O 95%", "motion": "bends SiO₄ groups"}, {"frequency_cm-1": 471, "symmetry": "T2u", "relative_intensity": null, "raman_active": false, "kinetic_energy": "O 91%", "motion": "bends SiO₄ groups"}, {"frequency_cm-1": 479, "symmetry": "T1u", "relative_intensity": 0, "raman_active": false, "kinetic_energy": "O 65%, Si 24%", "motion": "bends SiO₄ groups"}, {"frequency_cm-1": 481, "symmetry": "Eu", "relative_intensity": null, "raman_active": false, "kinetic_energy": "O 92%", "motion": "bends SiO₄ groups"}, {"frequency_cm-1": 484, "symmetry": "T1g", "relative_intensity": null, "raman_active": false, "kinetic_energy": "O 72%, Si 28%", "motion": "bends SiO₄ groups"}, {"frequency_cm-1": 485, "symmetry": "Eg", "relative_intensity": null, "raman_active": true, "kinetic_energy": "O 99%", "motion": "bends SiO₄ groups"}, {"frequency_cm-1": 500, "symmetry": "T2g", "relative_intensity": null, "raman_active": true, "kinetic_energy": "O 73%, Si 26%", "motion": "bends SiO₄ groups"}, {"frequency_cm-1": 504, "symmetry": "A1g", "relative_intensity": null, "raman_active": true, "kinetic_energy": "O 100%", "motion": "bends SiO₄ groups"}, {"frequency_cm-1": 509, "symmetry": "T1u", "relative_intensity": 18, "raman_active": false, "kinetic_energy": "O 66%, Si 21%", "motion": "bends SiO₄ groups"}, {"frequency_cm-1": 541, "symmetry": "T1g", "relative_intensity": null, "raman_active": false, "kinetic_energy": "O 85%", "motion": "bends SiO₄ groups"}, {"frequency_cm-1": 551, "symmetry": "T2g", "relative_intensity": null, "raman_active": true, "kinetic_energy": "O 89%", "motion": "bends SiO₄ groups"}, {"frequency_cm-1": 552, "symmetry": "A2g", "relative_intensity": null, "raman_active": false, "kinetic_energy": "O 65%, Si 35%", "motion": "bends SiO₄ groups"}, {"frequency_cm-1": 553, "symmetry": "T2u", "relative_intensity": null, "raman_active": false, "kinetic_energy": "O 75%", "motion": "bends SiO₄ groups"}, {"frequency_cm-1": 560, "symmetry": "T2u", "relative_intensity": null, "raman_active": false, "kinetic_energy": "O 80%", "motion": "bends SiO₄ groups"}, {"frequency_cm-1": 582, "symmetry": "Eg", "relative_intensity": null, "raman_active": true, "kinetic_energy": "O 74%, Si 24%", "motion": "bends SiO₄ groups"}, {"frequency_cm-1": 591, "symmetry": "T1u", "relative_intensity": 0, "raman_active": false, "kinetic_energy": "O 71%, Si 20%", "motion": "bends SiO₄ groups"}, {"frequency_cm-1": 599, "symmetry": "Eu", "relative_intensity": null, "raman_active": false, "kinetic_energy": "O 72%, Si 19%", "motion": "bends SiO₄ groups"}, {"frequency_cm-1": 603, "symmetry": "T2g", "relative_intensity": null, "raman_active": true, "kinetic_energy": "O 79%, Si 20%", "motion": "bends SiO₄ groups"}, {"frequency_cm-1": 628, "symmetry": "A1u", "relative_intensity": null, "raman_active": false, "kinetic_energy": "O 81%", "motion": "bends SiO₄ groups"}, {"frequency_cm-1": 814, "symmetry": "T1u", "relative_intensity": 100, "raman_active": false, "kinetic_energy": "O 56%, Si 44%", "motion": "stretches Si–O antisymmetrically"}, {"frequency_cm-1": 819, "symmetry": "T2u", "relative_intensity": null, "raman_active": false, "kinetic_energy": "O 69%, Si 31%", "motion": "stretches Si–O antisymmetrically"}, {"frequency_cm-1": 821, "symmetry": "T1g", "relative_intensity": null, "raman_active": false, "kinetic_energy": "O 62%, Si 38%", "motion": "stretches Si–O antisymmetrically"}, {"frequency_cm-1": 830, "symmetry": "T1u", "relative_intensity": 27, "raman_active": false, "kinetic_energy": "O 57%, Si 42%", "motion": "stretches Si–O antisymmetrically"}, {"frequency_cm-1": 835, "symmetry": "T2g", "relative_intensity": null, "raman_active": true, "kinetic_energy": "O 57%, Si 43%", "motion": "stretches Si–O antisymmetrically"}, {"frequency_cm-1": 836, "symmetry": "Eg", "relative_intensity": null, "raman_active": true, "kinetic_energy": "O 100%", "motion": "stretches Si–O symmetrically"}, {"frequency_cm-1": 838, "symmetry": "A2u", "relative_intensity": null, "raman_active": false, "kinetic_energy": "O 99%", "motion": "stretches Si–O symmetrically"}, {"frequency_cm-1": 846, "symmetry": "T1g", "relative_intensity": null, "raman_active": false, "kinetic_energy": "O 96%", "motion": "stretches Si–O symmetrically"}, {"frequency_cm-1": 854, "symmetry": "T2u", "relative_intensity": null, "raman_active": false, "kinetic_energy": "O 64%, Si 33%", "motion": "stretches Si–O antisymmetrically"}, {"frequency_cm-1": 855, "symmetry": "Eu", "relative_intensity": null, "raman_active": false, "kinetic_energy": "O 96%", "motion": "stretches Si–O symmetrically"}, {"frequency_cm-1": 860, "symmetry": "T2g", "relative_intensity": null, "raman_active": true, "kinetic_energy": "O 57%, Si 43%", "motion": "stretches Si–O antisymmetrically"}, {"frequency_cm-1": 862, "symmetry": "T2u", "relative_intensity": null, "raman_active": false, "kinetic_energy": "O 74%, Si 25%", "motion": "stretches Si–O"}, {"frequency_cm-1": 866, "symmetry": "A1g", "relative_intensity": null, "raman_active": true, "kinetic_energy": "O 100%", "motion": "stretches Si–O symmetrically"}, {"frequency_cm-1": 873, "symmetry": "Eu", "relative_intensity": null, "raman_active": false, "kinetic_energy": "O 52%, Si 48%", "motion": "stretches Si–O antisymmetrically"}, {"frequency_cm-1": 886, "symmetry": "T1u", "relative_intensity": 54, "raman_active": false, "kinetic_energy": "O 53%, Si 46%", "motion": "stretches Si–O antisymmetrically"}, {"frequency_cm-1": 894, "symmetry": "Eg", "relative_intensity": null, "raman_active": true, "kinetic_energy": "O 53%, Si 46%", "motion": "stretches Si–O antisymmetrically"}, {"frequency_cm-1": 913, "symmetry": "T1g", "relative_intensity": null, "raman_active": false, "kinetic_energy": "O 64%, Si 36%", "motion": "stretches Si–O antisymmetrically"}, {"frequency_cm-1": 949, "symmetry": "A1u", "relative_intensity": null, "raman_active": false, "kinetic_energy": "O 52%, Si 47%", "motion": "stretches Si–O antisymmetrically"}, {"frequency_cm-1": 966, "symmetry": "A2g", "relative_intensity": null, "raman_active": false, "kinetic_energy": "O 61%, Si 39%", "motion": "stretches Si–O antisymmetrically"}, {"frequency_cm-1": 994, "symmetry": "T2g", "relative_intensity": null, "raman_active": true, "kinetic_energy": "O 59%, Si 41%", "motion": "stretches Si–O antisymmetrically"}]}, "structure": {"cell": {"a": 12.242}, "sites": [["Ca", "24c", 0.125, 0, 0.25], ["Sc", "16a", 0, 0, 0], ["Si", "24d", 0.375, 0, 0.25], ["O", "96h", 0.0402, 0.0504, 0.6586]], "relaxed_in": "r²SCAN", "starting_structure": "a measured one from the Crystallography Open Database"}, "ground_state": {"method": "r²SCAN", "program": "dft", "energy_above_hull_meV_per_atom": 0, "magnetic_order": "none"}, "notes_on_the_results": {"notes": ["The Born charges, as means over directions and each element's atoms, are 2.39 for Ca, 3.84 for Sc, 3.41 for Si and −2.09 for O. A line's dipole needn't follow from the mean Born charges, since their principal values run from −2.92 to −1.62 for O. A flat surface's strongest phonon polariton, at which the permittivity is −1, lies at 951 cm⁻¹, and most of its motion is that of lines of higher frequency than the one at 814 cm⁻¹."]}, "run_times": {"this_property": ["r²SCAN DFPT Γ-point phonons, permittivity and Born charges with their ground state (80 atoms, 3×3×3 k-mesh, further k-points of its own for the field's response): 5.2 min on 16 vCPUs (AMD EPYC)."]}}